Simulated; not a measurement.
{"formula": "KCoO2", "space_group": "P4/nmm", "property": "electronic permittivity and Born charges", "method": {"name": "HSE06 perturbation theory, with the ions held, on the structure from r²SCAN+U (U = 2.3 eV on Co), in its magnetic order and averaged over that order's domains", "program": "dft", "known_error": "In our tests of HSE06 on 15 magnetic insulators, beside four in which it gave no value or didn't finish, the electronic permittivity was typically 6% from the measured one, and no crystal's mean error was much over 10%, except in two compounds of Eu, whose values were 20 and 51% too high."}, "notes": ["The indices and the reflectance, at normal incidence, hold well below the gap and above the vibrations, and the polarisability is by Clausius and Mossotti's relation. A single permittivity is a mean over directions, and the single index and the reflectance follow from the mean electronic permittivity. The principal indices are listed lowest first, and the birefringence is their spread.", "Tensors have x along a and y in the plane of a and b, and a Born tensor is that of the atom at its site's listed position, with a row for each direction of the field. An element's sites are numbered in the structure's order.", "The structure's stability wasn't tested in HSE06.", "The remaining notes are on the crystal's structure and ground state.", "In our tests on oxides, the gap in r²SCAN with a U missed measured ones by 0.5 eV on average, and was about as often too wide as too narrow.", "r²SCAN+U can choose the wrong magnetic order, or give one to a crystal that really has none."], "caution": "The crystal's structure or ground state is in some doubt; see the notes after the results.", "values": {"electronic_permittivity": 3.62, "refractive_index": 1.9, "principal_refractive_indices": [1.877, 1.916, 1.916], "birefringence": 0.039, "reflectance_below_the_gap": 0.097, "electronic_polarisability_Å3_per_formula_unit": 6.36, "electronic_permittivity_tensor": [[3.67, 0, 0], [0, 3.67, 0], [0, 0, 3.52]], "born_charges_e": [{"site": "K", "mean": 1.24, "tensor": [[1.17, 0, 0], [0, 1.17, 0], [0, 0, 1.38]]}, {"site": "Co", "mean": 2.39, "tensor": [[2.65, 0, 0], [0, 2.65, 0], [0, 0, 1.88]]}, {"site": "O1", "mean": -2.01, "tensor": [[-2.55, 0, 0], [0, -2.55, 0], [0, 0, -0.92]]}, {"site": "O2", "mean": -1.62, "tensor": [[-1.27, 0, 0], [0, -1.27, 0], [0, 0, -2.34]]}]}, "structure": {"origin_choice": 2, "cell": {"a": 3.796, "c": 7.925}, "sites": [["K", "2c", 0.25, 0.25, 0.3436], ["Co", "2c", 0.25, 0.25, 0.9087], ["O", "2a", 0.75, 0.25, 0], ["O", "2c", 0.25, 0.25, 0.6899]], "relaxed_in": "r²SCAN+U (U = 2.3 eV on Co)", "starting_structure": "a measured one from the Crystallography Open Database"}, "ground_state": {"method": "r²SCAN+U", "program": "dft", "energy_above_hull_meV_per_atom": 0, "magnetic_order": "antiferromagnetic", "kind_of_order_is_decided_in_this_method": false}, "notes_on_the_results": {"notes": ["The remaining notes are on the crystal's structure and ground state.", "An atom of Co has a shortest bond of 1.73 Å, against 1.91 in the starting structure.", "The magnetic order is undecided, since the states that were compared may fill their orbitals differently."]}, "run_times": {"this_property": ["HSE06 single point (16 atoms, 24 k-points, spin-polarised): 2.7 min on 16 vCPUs (AMD EPYC).", "HSE06 DFPT permittivity and Born charges with their ground state (16 atoms, 24 k-points, further k-points of its own for the field's response, spin-polarised): 2.1 min on 32 vCPUs (AMD EPYC).", "Together these used 1.8 vCPU-hours."]}}